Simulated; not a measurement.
{"formula": "N", "space_group": "P4_2/mnm", "property": "effective masses", "method": {"name": "r²SCAN+rVV10 without spin–orbit coupling or phonons, as the bare bands' conductivity masses, averaged over each edge's carriers at 300 K", "program": "The DFT code and BoltzTraP2 26.3.1"}, "notes": ["A carrier's mass is the harmonic mean over directions.", "The distance to the next band is the least at one k-point, among the states within 0.1 eV of the edge.", "The remaining notes are on the crystal's structure and ground state.", "In a crystal of molecules, the gap in r²SCAN+rVV10 was typically 35 to 45% narrower than by G₀W₀ in our tests."], "caution": "Some of these results are doubtful; see the notes after them.", "structure": {"cell": {"a": 3.963, "c": 5.131}, "sites": [["N", "4f", 0.0975, 0.0975, 0]], "relaxed_in": "r²SCAN+rVV10", "starting_structure": "a calculated one from the Materials Project"}, "values": {"electron_mass_mₑ": 1.3, "electron_masses_by_direction_mₑ": {"in the ab plane": 1.1, "along c": 2.5}, "electron_density_of_states_mass_mₑ": 1.4, "effective_density_of_conduction_states_at_300_K_per_cm3": 4.1e+19, "conduction_bottom_at": "Γ", "distance_to_the_next_conduction_band_eV": 0.89, "hole_mass_mₑ": 6.8, "hole_masses_by_direction_mₑ": {"in the ab plane": 4.9, "along c": 33}, "hole_density_of_states_mass_mₑ": 12, "effective_density_of_valence_states_at_300_K_per_cm3": 1e+21, "valence_top_at": "A", "distance_to_the_next_valence_band_eV": 0.0}, "ground_state": {"method": "r²SCAN+rVV10", "program": "dft", "energy_above_hull_meV_per_atom": 0, "magnetic_order": "none"}, "notes_on_the_results": {"notes": ["Two bands meet at the valence top."], "on_the_method": {"known_error": "We have no test on crystals of molecules or on bands as narrow as its holes', whose masses depend strongly on the functional, and whose real carriers often hop as small polarons."}}, "run_times": {"this_property": ["r²SCAN+rVV10 single point with band energies, 5 runs (4 atoms, 96 k-points): from 4 s (bands at 75 k-points) to 8 s (bands at 320 k-points) on 4 vCPUs (AMD EPYC), summing to 31 s.", "BoltzTraP2, band interpolation and Boltzmann transport (4 atoms, 3 bands, 433 irreducible k-points): 6 s on 4 vCPUs (AMD EPYC).", "Together these used 2.5 vCPU-minutes."]}}